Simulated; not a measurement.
{"title": "Diffusion of Cr through Ni₂Si, by Ni vacancies", "series": ["Cr in silicides, on a metal's site", "Guests in Ni₂Si, on the Ni site"], "method": "Plane-wave PAW DFT in our DFT code, in a neutral periodic cell of the ideal crystal, of fixed size, at 0 K, with no zero-point energy or spin–orbit coupling. The learned potential PET-OMat-S 1.0 proposed starting structures, and gives none of the values. r²SCAN relaxed them with quicker settings: a 2×2×2 k-mesh, a smearing of 0.2 eV, coarser grids, larger cores for a host's late metals, and plane waves that fade out around 390 eV. r²SCAN's energies are single points at those structures, on a 7×7×6 mesh (interpolated from a coarser one) with that cutoff at 510 eV and a search for lower electronic and magnetic states, and are extrapolated from a smearing of 0.1 eV to none. PBEsol, RPBE and optB86b-vdW gave single points on the coarse mesh, with spin only where r²SCAN has moments and with those structures stretched to each one's own lattice, and take r²SCAN's correction for the mesh.", "search": "The potential found 49 forms and tried 142 paths between them. r²SCAN then made 39 relaxations, screened the saddles that could matter by single points, and made 27 climbing-image elastic bands, from bent starts. No saddle's vibrations were calculated. The search allows one vacancy, within 4.6 Å of the guest, and at most one host atom on a wrong site, so it leaves out clusters of vacancies. This is diffusion through the perfect lattice, while in a real film grain boundaries are often much faster.", "definitions": "The migration barrier is the highest saddle of the lowest path found on which the guest can travel without end, over the defect's lowest form. The pair has to travel as a whole, so the vacancy must also get round the guest, or leave it and come back. A binding energy is positive where the two attract. The activation energies are the highest saddle over the lone guest on its site, with and without the cost of making the vacancy, and hold at low temperature while few guests are paired. But where a vacancy costs less than the binding energy, most guests on these sites are paired in equilibrium, so the one with equilibrium vacancies counts from the pair, and equals the migration barrier. Clusters aren't allowed for. A guest that prefers another sort of site has to pay that difference too. A removed host atom goes to a reservoir at either of two limits. Each is where the host meets that pure element (face-centred cubic Ni; diamond-cubic Si) or, if that comes first, where the other element's vacancies cost nothing. Each method has its own limits, which are named as in r²SCAN. These are outer bounds, which ignore antisites, the host's other compounds and any that the guest would form. A relaxation volume is by how much the defect would swell the crystal at a fixed shape (which the bulk modulus also assumes), and directions are on the conventional cell's three axes.", "known_errors": "Against measurements, the main method's activation energies with equilibrium vacancies, taken at a pure element's chemical potential or midway between the two and not at these records' narrower limits, were 51% off on average (2.25 eV, and at worst 101% too high, for Mo in MoSi₂) for 10 cases in TiC, ZrC, NbC, NiAl, MoSi₂, TiSi₂, CoSi₂ and TiN, and 9 were too high. That misses our mark for the values. The other functionals erred alike. The cell's size and the search's limits explain a part. The rest, which wasn't tested, is probably that real samples are off stoichiometry, and diffuse by clusters of defects or along boundaries. So diffusion in a real film may be many decades faster. The barrier wasn't checked apart from the other terms. In tests, a final mesh 1.6 times as dense moved 9 barriers by 0.01 eV on average (0.4% of their size, and 0.03 eV at most), and 21 vacancies' formation energies by 0.03 eV on average (1.4% of their size, and 0.13 eV at most). Cells of twice the size moved 14 barriers by 0.09 eV on average (3.0% of their size, and 0.39 eV at most), and 12 vacancies' formation energies by 0.07 eV on average (2.3% of their size, and 0.29 eV at most). VASP in our DFT code's place moved 7 barriers by 0.01 eV on average (0.3% of their size, and 0.02 eV at most), and 4 vacancies' formation energies by 0.01 eV on average (0.3% of their size, and 0.02 eV at most). The search can miss a lower path or form. Of 53 routes that a test searched again, twice as hard and with other potentials, 4 ended with a saddle or a resting form over 0.1 eV lower, and 2 with one that much higher, by up to 23% of the barrier. Binding energies are less sure in proportion. The denser mesh moved 7 of them by 0.03 eV on average (9% of their size, and 0.06 eV at most), and the larger cells moved 10 by 0.04 eV (10%, and 0.14 eV at most).", "host": {"name": "Ni₂Si", "structure": "Co₂Si type", "space_group": "Pnma (62)", "r²SCAN lattice constants, Å": [4.93, 3.698, 7.01], "r²SCAN bulk modulus, GPa": 219, "supercell": "96 sites, at least 10.19 Å from their images", "formation energy, eV per atom": {"r²SCAN": -0.53, "PBEsol": -0.62, "RPBE": -0.51, "optB86b-vdW": -0.54}, "r²SCAN mean Bader charges, e": {"Ni": -0.28, "Si": 0.56}, "r²SCAN chemical potentials, in eV from the pure elements'": {"Ni-rich": {"Ni": 0.0, "Si": -1.58}, "Si-rich": {"Ni": -0.79, "Si": 0.0}}}, "values": {"migration barrier, eV": {"r²SCAN": 1.63, "PBEsol": 1.44, "RPBE": 1.37, "optB86b-vdW": 1.43}, "vacancy's formation energy, eV": {"against pure Ni": {"r²SCAN": 1.15, "PBEsol": 1.26, "RPBE": 1.13, "optB86b-vdW": 1.16}, "Ni-rich": {"r²SCAN": 1.15, "PBEsol": 1.26, "RPBE": 1.13, "optB86b-vdW": 1.16}, "Si-rich": {"r²SCAN": 0.36, "PBEsol": 0.32, "RPBE": 0.36, "optB86b-vdW": 0.36}}, "activation energy with equilibrium vacancies, eV": {"Ni-rich": {"r²SCAN": 2.62, "PBEsol": 2.59, "RPBE": 2.4, "optB86b-vdW": 2.49}, "Si-rich": {"r²SCAN": 1.83, "PBEsol": 1.65, "RPBE": 1.63, "optB86b-vdW": 1.69}}, "binding energy of the lowest pair, eV": {"r²SCAN": 0.16, "PBEsol": 0.1, "RPBE": 0.11, "optB86b-vdW": 0.1}, "activation energy at a fixed concentration of vacancies, eV": {"r²SCAN": 1.47, "PBEsol": 1.33, "RPBE": 1.27, "optB86b-vdW": 1.33}, "the path's highest hop that moves the guest": {"in which": "the guest moves 2.42 Å", "its top over the lowest pair, eV": {"r²SCAN": 1.25, "PBEsol": 1.25, "RPBE": 1.07, "optB86b-vdW": 1.19}}, "directions": "That barrier is for travel along [0 1 0] or any equivalent. A vacancy that goes further than 4.6 Å from the guest wasn't tried, and might open more directions at that barrier.", "migration barrier within the (1 0 0) plane or any equivalent (an upper bound), eV": {"r²SCAN": 1.71, "PBEsol": 1.78, "RPBE": 1.6, "optB86b-vdW": 1.74}, "migration barrier in all three dimensions (an upper bound), eV": {"r²SCAN": 1.87, "PBEsol": 1.96, "RPBE": 1.66, "optB86b-vdW": 1.81}, "agreement": "r²SCAN, PBEsol, RPBE and optB86b-vdW put the migration barrier from 1.37 to 1.63 eV, a spread of 16% of r²SCAN's value."}, "rates": {"about": "Each is log₁₀ of a rate in s⁻¹, as ν exp(−E/kT) with that functional's energy. ν is 3.9 THz, the frequency in a sine-shaped well of the limiting hop's r²SCAN height, length and mass. That leaves out the entropy and the number of equivalent hops, which can add two or more decades, and an error of 0.1 eV is 0.75 decades at 400 °C.", "one pair's passages over the highest saddle": {"100 °C": {"r²SCAN": -9.4, "PBEsol": -6.8, "RPBE": -6.0, "optB86b-vdW": -6.7}, "400 °C": {"r²SCAN": 0.4, "PBEsol": 1.8, "RPBE": 2.3, "optB86b-vdW": 1.9}, "800 °C": {"r²SCAN": 5.0, "PBEsol": 5.8, "RPBE": 6.1, "optB86b-vdW": 5.9}}}, "the lowest form, in r²SCAN": {"form": "The guest is on a site of Ni, 0.06 Å from its centre. Empty site: Ni (4.1 Å from the guest).", "guest's nearest atoms' distances, Å": {"Si": [2.47, 2.52, 2.55, 2.56, 2.64], "Ni": [2.56, 2.57, 2.57, 2.57, 2.6, 2.62, 2.65, 2.71]}, "guest's Bader charge, e": 0.82, "guest's Bader volume, Å³": 9.8, "guest's moment, μB": 2.84, "relaxation volume, Å³": -0.5, "atoms around the guest (x y z from it, Å)": "Si -1.35 1.97 -0.64; Si 0.95 0.06 -2.33; Si 1.24 -1.82 1.28; Si -1.65 -1.83 -0.69; Ni 1.55 -1.77 -1.02; Ni 0.67 0.05 2.48; Ni 2.50 0.05 0.62; Ni -2.50 0.07 0.59; Ni 1.47 1.89 -1.01; Ni -1.09 -1.78 1.59; Si 1.26 1.93 1.29; Ni -1.89 0.11 -1.85; Ni -1.03 1.90 1.63; Si -1.61 0.05 2.85; Ni -0.42 -1.75 -2.76; Ni -0.40 1.90 -2.83"}, "the highest saddle, in r²SCAN": {"on a hop in which": "an atom of Ni moves 2.61 Å", "that atom's nearest atoms' distances, Å": {"Si": [2.16, 2.18, 2.2], "Ni": [2.52, 2.63, 2.64, 2.69]}, "guest's nearest atoms' distances, Å": {"Si": [2.3, 2.37, 2.38, 2.43, 2.73], "Ni": [2.54, 2.56, 2.59, 2.61, 2.61, 2.61, 2.71, 2.72]}, "guest's Bader charge, e": 0.63, "guest's Bader volume, Å³": 9.8, "guest's moment, μB": 2.43, "relaxation volume, Å³": 2.7, "guest's moment in the other methods, μB": {"PBEsol": 1.29, "RPBE": 1.92, "optB86b-vdW": 1.5}, "atoms around the guest (x y z from it, Å)": "Si 0.24 -0.07 2.29; Si 0.69 1.90 -1.23; Si 0.63 -1.91 -1.26; Si -2.40 -0.01 0.40; Ni -0.59 -0.04 -2.47; Ni -1.62 1.82 -0.79; Ni 1.45 -1.86 1.07; Ni 1.43 1.83 1.19; Ni -1.65 -1.85 -0.81; Ni 1.86 -0.01 -1.83; Ni -1.03 -1.87 1.67; Ni -1.03 1.82 1.75; Si 2.70 0.00 0.44"}, "path": {"about": "Energies here are r²SCAN's with the quicker settings, over form A, which is the lowest with the final ones. These hops can be repeated without end, and each round advances the guest by 3.7 Å along [0 1 0] on average.", "forms": {"A": {"energy, eV": 0.0, "form": "The guest is on a site of Ni, 0.06 Å from its centre. Empty site: Ni (4.1 Å from the guest)."}, "B": {"energy, eV": 0.05, "form": "The guest is on a site of Ni, 0.04 Å from its centre. Empty site: Ni (3.6 Å from the guest)."}, "C": {"energy, eV": 0.19, "form": "The guest is on a site of Ni, 0.1 Å from its centre. Empty site: Ni (2.4 Å from the guest)."}, "D": {"energy, eV": 0.1, "form": "The guest is on a site of Ni, 0.19 Å from its centre. Empty site: Ni (2.4 Å from the guest)."}, "E": {"energy, eV": 0.18, "form": "The guest is on a site of Ni, 0.04 Å from its centre. Empty site: Ni (4.4 Å from the guest)."}, "F": {"energy, eV": 0.14, "form": "The guest is on a site of Ni, 0.07 Å from its centre. Empty site: Ni (4.5 Å from the guest)."}, "G": {"energy, eV": 0.16, "form": "The guest is on a site of Ni, 0.05 Å from its centre. Empty site: Ni (3.7 Å from the guest)."}, "H": {"energy, eV": 0.28, "form": "The guest is on a site of Ni, 0.05 Å from its centre. Empty site: Ni (2.5 Å from the guest)."}, "I": {"energy, eV": 0.64, "form": "The guest is on a site of Ni, 0.1 Å from its centre. Empty site: Ni (2.5 Å from the guest)."}, "J": {"energy, eV": 0.33, "form": "The guest is on a site of Ni, 0.13 Å from its centre. Empty site: Ni (3.9 Å from the guest)."}, "K": {"energy, eV": 0.51, "form": "The guest is on a site of Ni, 0.11 Å from its centre. Empty site: Ni (4.5 Å from the guest)."}}, "hops": [{"from": "B", "to": "C", "in which": "an atom of Ni moves 2.32 Å", "top, eV": 1.19}, {"from": "C", "to": "D", "in which": "an atom of Ni moves 2.62 Å", "top, eV": 1.54}, {"from": "D", "to": "E", "in which": "an atom of Ni moves 2.52 Å", "top, eV": 1.09}, {"from": "E", "to": "F", "in which": "an atom of Ni moves 2.54 Å", "top, eV": 1.14}, {"from": "F", "to": "G", "in which": "an atom of Ni moves 2.38 Å", "top, eV": 1.28}, {"from": "G", "to": "H", "in which": "an atom of Ni moves 2.47 Å", "top, eV": 1.04}, {"from": "H", "to": "I", "in which": "the guest moves 2.42 Å", "top, eV": 1.24}, {"from": "I", "to": "J", "in which": "an atom of Ni moves 2.33 Å", "top, eV": 1.6}, {"from": "J", "to": "K", "in which": "an atom of Ni moves 2.61 Å", "top, eV": 1.62}, {"from": "K", "to": "J", "in which": "an atom of Ni moves 2.61 Å", "top, eV": 1.62}, {"from": "J", "to": "I", "in which": "an atom of Ni moves 2.33 Å", "top, eV": 1.6}, {"from": "I", "to": "H", "in which": "the guest moves 2.42 Å", "top, eV": 1.24}, {"from": "H", "to": "G", "in which": "an atom of Ni moves 2.47 Å", "top, eV": 1.04}, {"from": "G", "to": "F", "in which": "an atom of Ni moves 2.38 Å", "top, eV": 1.28}, {"from": "F", "to": "E", "in which": "an atom of Ni moves 2.54 Å", "top, eV": 1.14}, {"from": "E", "to": "D", "in which": "an atom of Ni moves 2.52 Å", "top, eV": 1.09}, {"from": "D", "to": "C", "in which": "an atom of Ni moves 2.62 Å", "top, eV": 1.54}, {"from": "C", "to": "B", "in which": "an atom of Ni moves 2.32 Å", "top, eV": 1.19}]}, "run_times": ["r²SCAN relaxation of the perfect supercell, in our DFT code (96 atoms): 31 s on 16 vCPUs (AMD EPYC).", "r²SCAN single points at the full cutoff, on the fine mesh with a search for lower electronic states, and on the coarse mesh, in our DFT code, 15 runs (95 to 96 atoms): 25 to 36 s each on one H100.", "single points in PBEsol, RPBE, optB86b-vdW, in our DFT code, 4 runs (95 to 96 atoms): 11 to 205 s each on one H100.", "relaxations of a reference crystal or molecule in each functional, in our DFT code, 8 runs (1 to 12 atoms): 6 to 52 s each on 8 vCPUs (AMD EPYC).", "a search for forms and paths with the learned potential PET-OMat-S 1.0, which only proposes structures (95 atoms): 621 s on 8 vCPUs (AMD EPYC).", "a stretch of the search for the lowest path, which is many r²SCAN relaxations and elastic bands, in our DFT code (95 atoms): 578 s on one H100.", "a search for single sites' forms with the learned potential PET-OMat-S 1.0, which only proposes structures, 2 runs (95 to 96 atoms): 62 to 501 s each on 4 vCPUs (AMD EPYC).", "r²SCAN relaxations of one site, in our DFT code, 2 runs (95 to 96 atoms): 171 to 224 s each on 8 vCPUs (AMD EPYC, AMD EPYC 9755)."]}